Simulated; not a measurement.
{"formula": "Y7SiSe5", "space_group": "Cmcm", "property": "band gap", "method": {"name": "HSE06, without phonons or spin–orbit coupling", "program": "dft", "known_error": "In our tests HSE06 closed several narrow gaps, of up to 0.3 eV, and an optical one of 0.75 eV. A zero can also be false where the real crystal has a lower symmetry."}, "notes": ["The calculation keeps the crystal's symmetry, so it could miss a gap that needs orbitals or charges to order, or atoms to pair."], "structure": {"cell": {"a": 4.044, "b": 13.269, "c": 23.954}, "sites": [["Y", "4c", 0, 0.4618, 0.25], ["Y", "8f", 0, 0.0969, 0.6214], ["Y", "8f", 0, 0.1934, 0.1817], ["Y", "8f", 0, 0.3614, 0.5381], ["Si", "4c", 0, 0.8078, 0.25], ["Se", "4a", 0, 0, 0], ["Se", "8f", 0, 0.2769, 0.0719], ["Se", "8f", 0, 0.4493, 0.6437]], "relaxed_in": "r²SCAN", "starting_structure": "a calculated one from the Alexandria database"}, "values": {"band_gap_eV": 0.0}, "ground_state": {"method": "r²SCAN", "program": "dft", "energy_above_hull_meV_per_atom": 59, "band_gap_eV": 0.0, "magnetic_order": "none"}, "run_times": {"this_property": ["HSE06 single point with band energies (26 atoms, 20 k-points, bands at 11 k-points): 2.2 min on 32 vCPUs (Intel Xeon)."]}}